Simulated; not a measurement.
{"formula": "Cd2TeS", "space_group": "P-4m2", "property": "piezoelectric response", "method": {"name": "r²SCAN+rVV10, from the Berry phases and stresses of strained cells, the Born charges and the vibrations at Γ, at 0 K, with the response to a field in r²SCAN", "program": "dft", "known_error": "In our tests of r²SCAN on three crystals like wurtzite, d₃₃ was 2 to 20% from the measured one, and a soft crystal's coefficients, or those whose electrons' and atoms' parts largely cancel, can be much further off."}, "notes": ["The coefficients are the independent ones of one domain, in Voigt's notation, with x along a and y in the plane of a and b. e is for a held strain, and d for a free crystal. Both change sign in the inverted crystal.", "The values leave out spin–orbit coupling.", "The remaining notes are on the crystal's structure and ground state.", "Without spin–orbit coupling, a narrow gap in r²SCAN+rVV10 of a compound of Sb, Te, Hg or Tl can be too wide as well as too narrow.", "With spin–orbit coupling a gap in r²SCAN+rVV10 is usually too narrow, so it needn't be nearer the real one than the gap without."], "caution": "Some of these results are doubtful; see the notes after them.", "structure": {"cell": {"a": 4.388, "c": 6.136}, "sites": [["Cd", "2g", 0, 0.5, 0.2806], ["Te", "1a", 0, 0, 0], ["S", "1c", 0.5, 0.5, 0.5]], "relaxed_in": "r²SCAN+rVV10", "starting_structure": "a calculated one from the Open Quantum Materials Database"}, "values": {"largest_longitudinal_e_C_per_m2": 0.2, "largest_longitudinal_d_pC_per_N": 5.1, "largest_shear_d_pC_per_N": 9.2, "size_of_hydrostatic_d_pC_per_N": 0.0, "largest_longitudinal_g_mV_m_per_N": 55.9, "largest_thickness_coupling_k2_percent": 0.6, "largest_shear_thickness_coupling_k2_percent": 1.7, "largest_clamped_film_e31f_C_per_m2": 0.21, "largest_harvesting_figure_GPa": 0.46, "e_C_per_m2": {"e15": 0.17, "e31": 0.19}, "d_pC_per_N": {"d15": 9.2, "d31": 4.1}, "elastic_constants_GPa": {"C11": 77.8, "C12": 32.7, "C13": 45.5, "C33": 59.9, "C44": 18.7, "C66": 8.7}}, "ground_state": {"method": "r²SCAN+rVV10", "program": "dft", "energy_above_hull_meV_per_atom": 39, "magnetic_order": "none"}, "notes_on_the_results": {"notes": ["The longitudinal e is largest in size along (x, y, z) = (0.82, 0.00, 0.58), at +0.20 C/m². Of that, −0.72 comes from the electrons with the atoms held, and +0.92 from the atoms' shifts.", "A plate's most nearly longitudinal thickness vibration has a coupling k² of up to 0.6%, with the plate's normal along (x, y, z) = (0.80, 0.00, 0.59). Along it, the static permittivity with the cell held is 10.2, and the stiffness against stretching is 78 GPa. A shear thickness vibration's k² is up to 1.7%, with the normal along a. Its motion is along (x, y, z) = (0.00, 0.00, 1.00), with an e of 0.17 C/m² in size and a stiffness at zero field of 18.7 GPa. The static permittivity along that normal is 10.2.", "In a film that its substrate holds in the plane, the transverse coefficient e₃₁,f, which is the charge on its faces for a stretch in the plane, is up to 0.21 C/m² in size, with the film's normal along (x, y, z) = (0.82, 0.00, 0.57). With that normal, e₃₁,f is −0.21 C/m² for a stretch along (x, y, z) = (0.00, 1.00, 0.00), against −0.20 for one across that. Of the −0.21, +0.71 comes from the electrons with the atoms held, and −0.92 from the atoms' shifts. The harvesting figure e₃₁,f²/ε is up to 0.46 GPa, with the normal along (x, y, z) = (0.82, 0.00, 0.57), where the film's relative permittivity is 10.2.", "In size, the largest longitudinal d is 5.1 pC/N, along (x, y, z) = (0.82, 0.00, 0.58). The largest voltage coefficient g of a plate with electrodes on its faces, which is d over the free crystal's permittivity, both along its normal, is 55.9 mV m/N, along (x, y, z) = (0.81, 0.00, 0.58). The largest shear coefficient of any cut is 9.2 pC/N in size, with the field along a, and the shear in a plane that contains the field. The crystal isn't polar, so an equal pressure on all sides gives no polarisation.", "The electrons' and the atoms' parts largely cancel, so e and the figures that follow from it are rough.", "The remaining notes are on the crystal's structure and ground state.", "Another structure of this formula, one from Alexandria in space group I-42d, lies 19 meV per atom below the crystal."]}, "run_times": {"this_property": ["r²SCAN+rVV10 finite-difference Γ-point phonons with their ground state (4 atoms, 245 k-points): 22 s on 16 vCPUs (AMD EPYC).", "r²SCAN DFPT permittivity and Born charges with their ground state (4 atoms, 245 k-points, 700-point k-mesh for the density and further k-points of its own for the field's response): 52 s on 4 vCPUs (AMD EPYC).", "r²SCAN+rVV10 single point with Berry-phase polarisation, 3 runs (4 atoms, 968 k-points): 18 to 25 s each on 4 vCPUs (AMD EPYC), summing to 68 s.", "r²SCAN+rVV10 single point with Berry-phase polarisation, 2 runs (4 atoms, 968 k-points): 11 to 12 s each on 16 vCPUs (AMD EPYC).", "Together these used 20 vCPU-minutes."]}}